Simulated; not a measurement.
{"formula": "MgMn4O8", "space_group": "R-3m", "property": "electric field gradients and quadrupole couplings", "method": {"name": "r²SCAN+U (U = 1.7 eV on Mn)", "program": "dft", "known_error": "In our tests on 74 crystals, none a known magnet or with a U, 83 quadrupole couplings lay typically 10% from the measured ones, but small ones can be far off, and in four salts with nearly degenerate d orbitals Fe's Mössbauer splittings were mostly 1.6 to 3 times too large."}, "notes": ["The gradients are for atoms at rest. Vzz is the tensor's principal value of largest size. A coupling is the size of eQVzz/h, for the isotope's tabulated quadrupole moment Q (Stone, IAEA, INDC(NDS)-0833, 2021). A site's number counts its element's sites in the structure's order.", "The gradients are those of the magnetic state, whose order, uneven filling of the orbitals or slight distortion can give a site a gradient or an asymmetry that the structure's symmetry forbids. Where it makes a site's atoms differ, the largest is given. An NQR line leaves out the hyperfine field of that order, which would split it.", "The remaining notes are on the crystal's structure and ground state.", "In our tests on oxides, the gap in r²SCAN with a U missed measured ones by 0.5 eV on average, and was about as often too wide as too narrow.", "r²SCAN+U can choose the wrong magnetic order, or give one to a crystal that really has none."], "caution": "Some of these results are doubtful; see the notes after them.", "values": {"sites": {"Mg": {"Vzz_1e21_V_per_m2": -1.28, "asymmetry": 0.0, "isotope": "25Mg", "quadrupole_coupling_size_MHz": 6.18, "highest_NQR_line_MHz": 1.85}, "Mn1": {"Vzz_1e21_V_per_m2": 3.38, "asymmetry": 0.0, "Vzz_axis": "along c", "isotope": "55Mn", "quadrupole_coupling_size_MHz": 26.9, "highest_NQR_line_MHz": 8.08}, "Mn2": {"Vzz_1e21_V_per_m2": 3.83, "asymmetry": 0.63, "Vzz_axis": "at 81° to its shortest bond (to O)", "isotope": "55Mn", "quadrupole_coupling_size_MHz": 30.6, "highest_NQR_line_MHz": 8.6}, "O1": {"Vzz_1e21_V_per_m2": -4.44, "asymmetry": 0.0, "isotope": "17O", "quadrupole_coupling_size_MHz": 2.75, "highest_NQR_line_MHz": 0.825}, "O2": {"Vzz_1e21_V_per_m2": -5.1, "asymmetry": 0.82, "isotope": "17O", "quadrupole_coupling_size_MHz": 3.16, "highest_NQR_line_MHz": 0.861}}}, "structure": {"cell": {"a": 5.853, "c": 14.742}, "sites": [["Mg", "3a", 0, 0, 0], ["Mn", "3b", 0, 0, 0.5], ["Mn", "9d", 0.5, 0, 0.5], ["O", "6c", 0, 0, 0.2323], ["O", "18h", 0.1499, 0.8501, 0.097]], "relaxed_in": "r²SCAN+U (U = 1.7 eV on Mn)", "starting_structure": "a calculated one from the Alexandria database"}, "ground_state": {"method": "r²SCAN+U", "program": "dft", "energy_above_hull_meV_per_atom": 78, "magnetic_order": "antiferromagnetic", "kind_of_order_is_decided_in_this_method": false}, "notes_on_the_results": {"notes": ["By Löwdin's projections, Mn1's d orbitals hold 5.24 electrons, and dxy + dx²−y² − (dxz + dyz)/2 − dz² is +0.05, with z along the axis of Vzz; Mn2's d orbitals hold 4.99 electrons, and dxy + dx²−y² − (dxz + dyz)/2 − dz² is +0.03, with z along the axis of Vzz. These counts move charge from anions to cations, so they compare only between sites with like neighbours, and to about 0.03 electron. A positive imbalance makes Vzz more positive, but uneven p orbitals, which aren't counted, often outweigh it.", "Where the asymmetry is near 1, Vzz's sign and axis say little.", "The remaining notes are on the crystal's structure and ground state.", "Another structure of this formula, one from the Materials Project in space group R-3m too but with its atoms arranged differently, lies 26 meV per atom below the crystal.", "The magnetic order is undecided, since the lowest states are too close to rank with confidence.", "The gap depends on the order: in r²SCAN+U and on the same k-points, another state, with a net moment of 4.0 μB per formula unit, has a gap that is 0.16 eV narrower.", "The electrons with a U may settle in several states, and this is the lowest that a search found in this cell."]}, "run_times": {"this_property": ["r²SCAN+U single point with electric field gradients (26 atoms, 200 k-points, spin-polarised): 26 s on 16 vCPUs (AMD EPYC).", "r²SCAN+U single point (26 atoms, 200 k-points, spin-polarised): 41 s on 16 vCPUs (AMD EPYC).", "Together these used 18 vCPU-minutes."]}}